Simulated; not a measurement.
{"formula": "Ba2NiAu", "space_group": "Amm2", "property": "optical response and colour of a metal", "method": {"name": "r²SCAN", "program": "dft", "known_error": "In our tests on 21 metals, its reflectance near 633 nm missed the measured one by 4 percentage points in the median, but by 19 to 28 in copper, TiN and AuAl₂, and in an earlier test by 38 in VN."}, "notes": ["The spectrum is that of independent particles, without local fields or spin–orbit coupling. The free electrons' damping isn't calculated, but taken as 0.1 eV. The transitions between bands are smeared by 0.1 eV, and their lifetimes, which would smooth peaks and dips, are left out.", "A reflectance is a flat surface's at normal incidence, and the colour is that of its mirror reflection in daylight. They and ε are means over polarisations. The film is free-standing and has that mean ε, and the sunlight is AM1.5G. The sphere is far smaller than the wavelength, and a value for a range is a mean over photon energy.", "r²SCAN puts the filled d bands of Au too high, so any transitions from them begin too low, in a true metal by some tenths of an eV.", "The lowest plasmon is taken as the first energy at which ε₁ rises through zero with an ε₂ under 2, or under 5 if that zero is sharp. The strongest peak of energy loss can lie far higher."], "structure": {"cell": {"a": 4.614, "b": 4.573, "c": 11.992}, "sites": [["Ba", "2a", 0, 0, 0], ["Ba", "2b", 0.5, 0, 0.2779], ["Ni", "2a", 0, 0, 0.685], ["Au", "2b", 0.5, 0, 0.5786]], "relaxed_in": "r²SCAN", "starting_structure": "a calculated one from the Alexandria database"}, "values": {"unscreened_plasma_energy_of_free_electrons_eV": 3.29, "least_unscreened_plasma_energy_over_polarisations_eV": 2.41, "polarisation_of_plasmon_and_onset": "along a", "lowest_plasmon_eV": 4.49, "interband_onset_eV": null, "width_of_clear_window_above_plasmon_eV": 0.0, "reflectance_percent": {"450 nm": 57, "550 nm": 54, "633 nm": 50, "650 nm": 50}, "permittivity_at_633_nm": {"ε1": -0.38, "ε2": 15}, "interband_ε2": {"0.5 eV": 20, "0.75 eV": 20, "1 eV": 21, "1.25 eV": 19, "1.5 eV": 16, "2 eV": 15, "3 eV": 5.7, "5 eV": 3.9}, "plasmonic_quality_−ε1/ε2_at_633_nm": 0.02, "colour_CIELAB": {"L*": 78, "a*": -1, "b*": -3, "C*": 3}, "sunlight_absorbed_by_an_opaque_piece_percent": 47, "daylight_through_a_10_nm_film_percent": 30, "width_of_hyperbolic_range_eV": 0.0, "absorption_of_a_small_sphere_in_water_um2_per_um3": {"400 to 700 nm": 25, "700 to 1350 nm": 6.9}, "mean_interband_ε2_from_800_to_2500_nm": 20}, "ground_state": {"method": "r²SCAN", "program": "dft", "energy_above_hull_meV_per_atom": 113, "magnetic_order": "none"}, "notes_on_the_results": {"notes": ["The free electrons' plasma energy is 3.29 eV (4.0 along a, 3.3 along b and 2.4 along c). The plasmon is given for light polarised along a, where the crystal conducts best. With the transitions between bands, the lowest plasmon lies at 4.49 eV, where that polarisation's ε₁ rises through zero and ε₂, with the free electrons' part, is 1.8. By axis, the lowest plasmons are: 4.49 eV along a, none under 8 eV (a zero at 0.81 eV is too damped) along b and 7.61 eV (a zero at 0.44 eV is too damped) along c.", "Up to 8 eV, the mean ε₂ of the transitions between bands has a local peak of 5.3 at 5.4 eV. For light polarised along a, the ε₂ of the transitions between bands is already over 1 at 0.3 eV, the lowest energy that is looked at, so no onset is given. It is over 1 at the plasmon, so no clear window, in which it would stay under 1, opens there.", "At 633 nm, by axis, ε is −6.7 + 18i along a, 0.48 + 14i along b and 5.1 + 14i along c. Depending on the polarisation, it reflects 60% along a, 47% along b and 43% along c, a contrast of 17 points.", "Between 0.5 and 5 eV, a small sphere of it in water absorbs with its most prominent peak at 3.92 eV, where its cross-section for each volume is 108 μm² per μm³ and ε is −2.7 + 1.9i for the polarisation that absorbs most. The sphere's plasmon needs ε₁ near −3.5 and a small ε₂.", "From 0.44 eV to 2.36 eV, ε₁ is negative for one polarisation and positive for another, and that is the widest of several such stretches. But to count as hyperbolic it has to be larger in size than ε₂ in both, and no such range is 0.05 eV wide. Within that stretch it comes nearest at 0.66 eV, where ε is −15 + 40i along a, −8.2 + 16i along b and 8.2 + 16i along c."]}, "run_times": {"this_property": ["r²SCAN single point with independent-particle optics (4 atoms, 480 k-points, 240-point k-mesh for the optics, 80 bands, k·p interpolation between the k-points): 98 s on 4 vCPUs (Intel Xeon)."]}}